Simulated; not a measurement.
{"formula": "Yb2TeO6", "space_group": "P321", "property": "orbital make-up of the electronic states", "method": {"name": "r²SCAN, with Löwdin's projections of the states", "program": "our DFT code", "known_error": "In our tests on 61 crystals, our DFT code and VASP agreed within 0.05 eV on a centre and 1 point on a share nine times in ten, but another choice of orbitals often changes a share by 10 to 60% of itself, and typically moves a centre by 0.1 eV, or by 0.3 for an early metal's d and 0.7 for a metal's p."}, "notes": ["Our DFT code projects the states on free atoms' orbitals, made orthogonal by Löwdin's method, and our own script averages over energy, so counts and shares are approximate.", "A shell's centre is the mean energy of the middle 80% of its filled states, over all its element's atoms, and its marks are the means around their 10% and 90% points. Its count includes its share of the bonds, so a formally empty shell has one too.", "What a shell has below the lowest energy that is counted, as in the 2s bands of N, O and F, is left out, so its count can be short.", "Energies are from the valence-band top, and states are counted down to −12 eV, or −17 for Te 5s. A shell may have gaps between its marks, so its centre is a mean and needn't be a level. Weight in a distant band can pull a mark far out, and the centre too.", "The shares of the highest filled and the lowest empty state are means over any states that are degenerate with them. Those within 0.3 eV can differ, since a flatter band nearby can outweigh that state.", "The rest of the states lies in shells that aren't named, such as most elements' outer s, or in no orbital, as between the atoms. Most metals' empty p shells aren't projected on, so their neighbours' counts and shares take in part of that weight.", "The d shell of Yb is wide enough to take in part of the neighbours' states, so its weight in the filled states can be too high.", "These states are calculated without spin–orbit coupling, which would split Te 5p and Yb 4f, and could mix or swap the make-up of the band edges.", "The remaining notes are on the crystal's structure and ground state.", "A real form can lie above another if it is made at high pressure or temperature. DFT can also misrank two forms, as r²SCAN puts rutile above anatase, and hcp Co above bcc.", "r²SCAN binds trivalent Yb too weakly, by about 0.6 eV for each Yb atom beyond its usual error, and divalent YbCl₂ by 0.4, in our tests against measurement. It also puts Yb's filled 4f levels too high, which narrows the gap of a compound of divalent Yb or closes it.", "The ground state's band edges weren't searched for again with spin–orbit coupling, so its gap with that may be too wide. The ground state's two gaps alone don't show whether spin–orbit coupling has inverted the bands.", "Beside the open 4f shell of trivalent Ce, Eu or Yb, the gap in r²SCAN usually opens at the 4f levels, and was 4 to 8 times too narrow in our tests on five oxides.", "With spin–orbit coupling a gap in r²SCAN is usually too narrow, unless the bands are inverted, so it needn't be nearer the real one than the gap without.", "r²SCAN can choose the wrong magnetic order, or give one to a crystal that really has none."], "caution": "The crystal's structure or ground state is in some doubt; see the notes after the results.", "values": {"filled_shells": {"Yb 5d": {"electrons_per_atom": 1.1, "centre_eV": -3.13, "lower_mark_eV": -5.7, "upper_mark_eV": -1.3}, "Yb 4f": {"electrons_per_atom": 13.0, "centre_eV": -1.4, "lower_mark_eV": -2.5, "upper_mark_eV": -0.4}, "Te 5s": {"electrons_per_atom": 0.7, "centre_eV": -9.33, "lower_mark_eV": -9.6, "upper_mark_eV": -8.7}, "Te 5p": {"electrons_per_atom": 1.2, "centre_eV": -5.53, "lower_mark_eV": -5.9, "upper_mark_eV": -4.7}, "O 2p": {"electrons_per_atom": 5.0, "centre_eV": -2.54, "lower_mark_eV": -5.4, "upper_mark_eV": -0.8}}, "shares_within_0.3_eV_of_the_valence_band_top_percent": {"Yb 4f": 84, "O 2p": 15, "Yb 5d": 1, "the rest": 1}, "shares_within_0.3_eV_of_the_conduction_band_bottom_percent": {"Yb 4f": 92, "O 2p": 7, "the rest": 1}, "shares_of_the_highest_filled_state_percent": {"Yb 4f": 74, "O 2p": 24, "Yb 5d": 1, "the rest": 2}, "shares_of_the_lowest_empty_state_percent": {"Yb 4f": 93, "O 2p": 6, "Yb 5d": 1, "the rest": 1}, "other_spins_edge_below_the_valence_band_top_eV": 0.44, "other_spins_edge_above_the_conduction_band_bottom_eV": 2.8, "top_and_bottom_have_opposite_spins": false}, "structure": {"cell": {"a": 9.014, "c": 5.074}, "sites": [["Yb", "3e", 0.3765, 0, 0], ["Yb", "3f", 0.7141, 0, 0.5], ["Te", "1a", 0, 0, 0], ["Te", "2d", "1/3", "2/3", 0.499], ["O", "6g", 0.0799, 0.2013, 0.2135], ["O", "6g", 0.1316, 0.589, 0.2845], ["O", "6g", 0.2233, 0.463, 0.7149]], "relaxed_in": "r²SCAN", "starting_structure": "a calculated one from the Materials Project"}, "ground_state": {"method": "r²SCAN", "program": "our DFT code", "energy_above_hull_meV_per_atom": 6, "magnetic_order": "ferromagnetic", "kind_of_order_is_decided_in_this_method": false}, "notes_on_the_results": {"notes": ["The remaining notes are on the crystal's structure and ground state.", "The crystal lies 6 meV per atom above another structure of this formula, one built by analogy with a form of Tm₂TeO₆, in space group P2_12_12_1.", "The magnetic order is undecided, since the lowest states are too close to rank with confidence."]}, "run_times": {"this_property": ["Our DFT code, r²SCAN single point with density of states (27 atoms, 96 k-points, 539-point k-mesh for the density of states, spin-polarised): 6.7 min on 16 vCPUs (AMD EPYC)."]}}